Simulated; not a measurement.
{"formula": "RhZn2Al6", "space_group": "P-62m", "property": "plasma frequency and Fermi velocity", "method": {"name": "r²SCAN", "program": "The DFT code and BoltzTraP2 26.3.1", "known_error": "In our tests on 28 metals, its plasma frequencies missed the measured ones by 13% in the median and were mostly too high, most of all in the magnets Fe and FeSn, at 1.7 and 2.6 times the measured."}, "notes": ["BoltzTraP2 interpolated the bands from 777 irreducible k-points. The sums over the Fermi surface are at 300 K, without spin–orbit coupling. The plasma frequency is Drude's, unscreened. All electrons are taken to have one mean free path λ, which isn't calculated. Correlations that make electrons heavier are left out."], "structure": {"cell": {"a": 7.111, "c": 3.137}, "sites": [["Rh", "1a", 0, 0, 0], ["Zn", "2d", "1/3", "2/3", 0.5], ["Al", "3f", 0.3695, 0, 0], ["Al", "3g", 0.7185, 0, 0.5]], "relaxed_in": "r²SCAN", "starting_structure": "a calculated one from the Alexandria database"}, "values": {"plasma_frequency_eV": 6.23, "rms_fermi_velocity_1e5_m_per_s": 8.47, "resistivity_times_mean_free_path_1e-16_ohm_m2": 12.3, "lowest_plasma_frequency_eV": 4.97, "highest_plasma_frequency_eV": 8.18, "resistivity_times_mean_free_path_along_best_axis_1e-16_ohm_m2": 7.74, "resistivity_times_mean_free_path_along_worst_axis_1e-16_ohm_m2": 17.5}, "ground_state": {"method": "r²SCAN", "program": "dft", "energy_above_hull_meV_per_atom": 71, "magnetic_order": "none"}, "notes_on_the_results": {"notes": ["The plasma frequency is 4.97 eV in the ab plane and 8.18 along c, with a root mean square of 6.23. On their own k-mesh, these sums have 0.32 states per eV and atom at the Fermi level.", "The resistivity times λ is 17.5 × 10⁻¹⁶ Ω m² in the ab plane and 7.74 along c, with a harmonic mean of 12.3."]}, "run_times": {"this_property": ["r²SCAN single point with band energies, 2 runs (9 atoms, 468 k-points): 15 s (bands at 64 k-points) and 17 s (bands at 132 k-points) on 4 vCPUs (Intel Xeon).", "r²SCAN single point with band energies, 5 runs (9 atoms, 468 k-points): from 6 s (bands at 315 k-points) to 12 s (bands at 777 k-points) on 16 vCPUs (AMD EPYC), summing to 47 s.", "BoltzTraP2, band interpolation and Boltzmann transport, 4 runs (9 atoms, 7 bands): from 15 s (315 irreducible k-points) to 19 s (132 irreducible k-points) on 4 vCPUs (AMD EPYC), summing to 66 s.", "Together these used 19 vCPU-minutes."]}}